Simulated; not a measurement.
{"formula": "Ba2CaAg3Bi4", "space_group": "P-4m2", "property": "orbital make-up of the electronic states", "method": {"name": "r²SCAN+rVV10, with Löwdin's projections of the states", "program": "our DFT code", "known_error": "In our tests on 61 crystals, our DFT code and VASP agreed within 0.05 eV on a centre and 1 point on a share nine times in ten, but another choice of orbitals often changes a share by 10 to 60% of itself, and typically moves a centre by 0.1 eV, or by 0.3 for an early metal's d and 0.7 for a metal's p."}, "notes": ["Our DFT code projects the states on free atoms' orbitals, made orthogonal by Löwdin's method, and our own script averages over energy, so counts and shares are approximate.", "A shell's centre is the mean energy of the middle 80% of its filled states, over all its element's atoms, and its marks are the means around their 10% and 90% points. Its count includes its share of the bonds, so a formally empty shell has one too.", "Energies are from the Fermi level, and states are counted down to −12 eV, or −17 for Ba 5p, Bi 6s and Bi 6p. A shell may have gaps between its marks, so its centre is a mean and needn't be a level. Weight in a distant band can pull a mark far out, and the centre too.", "Densities of states are of both spins, and are converged to about 5%, except beside narrow peaks and in dips. Those at the Fermi level are averaged over about 0.1 eV, so beside a steep edge they take in its tail.", "The rest of the states lies in shells that aren't named, such as most elements' outer s, or in no orbital, as between the atoms. Most metals' empty p shells aren't projected on, so their neighbours' counts and shares take in part of that weight.", "The empty d shells of Ba and Ca are projected on for the shares, and not for the counts.", "The d shells of Ba and Ca are wide enough to take in part of the neighbours' states, so their weight at the Fermi level can be too high.", "These states are calculated without spin–orbit coupling, which would split Ba 5p and Bi 6p."], "values": {"filled_shells": {"Ba 5p": {"electrons_per_atom": 6.0, "centre_eV": -14.29, "lower_mark_eV": -14.4, "upper_mark_eV": -14.1}, "Ag 4d": {"electrons_per_atom": 9.9, "centre_eV": -4.93, "lower_mark_eV": -5.5, "upper_mark_eV": -4.1}, "Bi 6s": {"electrons_per_atom": 1.8, "centre_eV": -10.97, "lower_mark_eV": -12.0, "upper_mark_eV": -7.3}, "Bi 6p": {"electrons_per_atom": 4.2, "centre_eV": -2.38, "lower_mark_eV": -5.2, "upper_mark_eV": -0.9}}, "states_at_the_fermi_level_per_eV_per_atom": 0.13, "mean_states_per_eV_per_atom_in_ranges_from_the_fermi_level": {"−1.5 to 0 eV": 0.43, "−0.3 to 0 eV": 0.16, "0 to 0.3 eV": 0.11, "0 to 1.5 eV": 0.35}, "shares_at_the_fermi_level_percent": {"Bi 6p": 61, "Ba 5d": 17, "Ag 4d": 7, "Bi 6s": 6, "Ca 3d": 2, "the rest": 7}, "states_at_the_fermi_level_per_eV_per_atom_of_its_element": {"Ba 5d": 0.11, "Ca 3d": 0.027, "Ag 4d": 0.03, "Bi 6s": 0.018, "Bi 6p": 0.2}}, "structure": {"cell": {"a": 4.96, "c": 12.45}, "sites": [["Ba", "2g", 0, 0.5, 0.2659], ["Ca", "1a", 0, 0, 0], ["Ag", "1b", 0.5, 0.5, 0], ["Ag", "2g", 0, 0.5, 0.6275], ["Bi", "1c", 0.5, 0.5, 0.5], ["Bi", "1d", 0, 0, 0.5], ["Bi", "2g", 0, 0.5, 0.8532]], "relaxed_in": "r²SCAN+rVV10", "starting_structure": "a calculated one from the Alexandria database"}, "ground_state": {"method": "r²SCAN+rVV10", "program": "our DFT code", "energy_above_hull_meV_per_atom": 32, "magnetic_order": "none"}, "notes_on_the_results": {"notes": ["Within 1.5 eV of the Fermi level the density of states, per eV and atom and averaged over about 0.1 eV, is highest (0.94) at −1.45 eV. It stays above half of that from −2.58 to −0.83 eV, which reaches beyond those 1.5 eV. Within 1.5 eV of the Fermi level it is lowest (0.11) at +0.15 eV."]}, "run_times": {"this_property": ["Our DFT code, r²SCAN+rVV10 single point with density of states, 2 runs (10 atoms, 147 k-points, 1,014-point k-mesh for the density of states): 41 to 44 s each on 16 vCPUs (AMD EPYC).", "Of these, the runs added for the analysis of the shells (methods run: r²SCAN+rVV10) used 12 vCPU-minutes.", "Of these, the runs added for the analysis of the Fermi level (methods run: r²SCAN+rVV10) used 11 vCPU-minutes.", "A calculation may also rest on runs that weren't added for it."]}}